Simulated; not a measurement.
{"material": "amorphous SiO₂/largely crystalline HfO₂ with an oxide layer of 75% Lu and 25% Dy", "family": "dipole layers between amorphous silica and largely crystalline hafnia", "design": {"dopant": "Dy", "codopant": "Lu", "share": 75}, "added_cations_1e14_per_cm2": {"Dy": 1.81, "Lu": 5.44}, "method": "Learned potentials made this structure. NEP89 quenched the two films, and PET-MAD relaxed them, and then, with every mass set to 25 u, melted the middle of the stack at 5000 K, held it at 3200 K for 4.5 ps, cooled it to 1400 K in 9 ps and then to 100 K, and relaxed it. r²SCAN in our DFT code at 500 eV (PAW, Γ point, dipole correction) then relaxed it for up to 12 steps, towards 0.12 eV/Å. Atoms tagged 0 stayed where the potentials put them, and those tagged 2 moved as one body. The undoped stacks' and crystalline oxides' values were calculated beforehand in our DFT code, with the same PAW files. A threshold shift is the vacuum step of a blank, which is the same stack with a layer of HfO₂, less this stack's. The learned potential is poor for open 4f shells, so it melted Y in place of Dy, and only the DFT relaxation tells the two apart. There Dy is trivalent, with its 4f electrons held in the core, so their levels are left out of the gap.", "check_against_measurements": "This method missed its check: for six elements, differences between mean shifts were 0.32 V off, where 0.25 was allowed and predicting no change gives 0.44. That supports a large change's direction, and not its size. The other quantities are unchecked. Measured with Dy alone, in other stacks: about −0.25 V from a 1 nm cap, of which an unknown share reached the interface (Van Elshocht et al., Journal of Vacuum Science and Technology B 27, 209, 2009). No measured shift was compared for Lu.", "limits": "There is no silicon channel, gate metal or fixed charge, and the layer was put at the interface by hand. The potentials have no explicit long-range electrostatics. PET-MAD's energies favour large dipoles more than r²SCAN's do, so it probably exaggerates differences between layers. The slab's free faces can set its gap. The melt's height is fixed by an assumed volume for each oxide, which the added thickness mostly repeats.", "note": "This is one small glass. Its step scatters from glass to glass by 0.6 to 1.2 V, depending on the layer, so only the mean of many is a prediction. A state's shares are as our DFT code divides it among the atoms, and another division would give other shares.", "caution": "Some of these results are doubtful; see the notes after them.", "zero_of_the_shifts": "The blank only adds HfO₂ to HfO₂, which should shift nothing, yet its vacuum step lies 0.26 ± 0.05 V from that of the stack with no layer, for an unknown cause. So the zero of these shifts is unsure by about that much, and those from the blank were mostly more negative than the measured ones.", "threshold_shift_of_all_cells_V": {"mean": -0.384, "standard_error": 0.072, "cells": 127, "mean_from_the_stack_with_no_layer": -0.117}, "r2SCAN": {"vacuum_step_hafnia_less_silica_eV": -1.195, "slab_gap_eV": 3.984, "highest_filled_state_shares": {"Si": 0.02, "O": 0.92, "Hf": 0.0, "Lu": 0.06, "Dy": 0.0}, "lowest_empty_state_shares": {"Si": 0.05, "O": 0.54, "Hf": 0.18, "Lu": 0.02, "Dy": 0.2}, "threshold_shift_V": -0.897, "largest_force_left_eV_per_angstrom": 0.085, "dopants": {"Dy": {"effective_coordination_number": 4.71, "oxygen_bond_angstrom": 2.249, "share_of_its_oxygens_on_Si": 0.73, "share_of_its_oxygens_on_Hf": 0.36}, "Lu": {"effective_coordination_number": 5.31, "oxygen_bond_angstrom": 2.202, "share_of_its_oxygens_on_Si": 0.41, "share_of_its_oxygens_on_Hf": 0.7}}, "Si_O_Si_bridges": 41, "oxygens_on_one_Si": 14, "O_O_bonds": 0}, "structure_from_the_learned_potentials": {"cell_angstrom": [10.5, 10.5, 29.0], "elements": "Si O Si Si Si O O O O Si O O Si O O O O O Si O O Si O O Si Si O Si O Si O O O O Si O O Si O Si O O O Si Si O Si Si Si O Si O O O Si O O O O O O O O Si O O O O O Si O O O Hf Hf Hf Hf Hf Hf O Hf O Hf O O O O O Hf Hf O O O O Hf O O O Hf O O O O O Hf O O O O Hf Hf Hf Hf O O O O O O O O Hf O Hf O O O Hf O O O O Hf O O O O Hf O Hf O O Hf O O O O O O O Lu O O Lu O Lu Lu Dy O O Lu Lu Dy O", "tags": "11110110001110111110001100100110001001000111100100111100011001000011011112122121111121212221122221111212121121221211221111211221112211222222122211111111111111111111", "positions_angstrom": [[10.002, 6.85, 11.822], [7.115, 8.558, 13.384], [7.149, 7.502, 12.194], [2.193, 7.069, 9.446], [8.864, 7.868, 6.42], [9.891, 10.112, 11.621], [1.321, 5.737, 9.598], [5.533, 2.681, 6.757], [7.373, 4.471, 6.117], [2.384, 2.802, 8.973], [1.358, 9.25, 16.811], [9.447, 4.211, 10.26], [3.798, 2.461, 15.423], [10.433, 10.126, 8.648], [0.311, 7.963, 12.796], [9.012, 1.322, 9.911], [9.745, 7.346, 10.26], [3.006, 1.516, 9.717], [8.234, 7.41, 9.532], [9.747, 3.645, 5.468], [7.304, 3.575, 8.561], [9.928, 2.061, 5.848], [3.743, 0.712, 17.795], [8.563, 6.629, 12.468], [4.35, 5.27, 8.877], [6.373, 3.944, 7.268], [2.34, 7.965, 10.787], [0.784, 9.171, 7.636], [3.167, 4.187, 8.758], [3.86, 8.113, 14.132], [0.3, 1.97, 12.101], [6.188, 0.344, 5.738], [8.029, 0.079, 7.584], [1.421, 7.861, 8.321], [0.501, 4.634, 10.447], [2.064, 2.247, 7.509], [4.922, 0.519, 8.091], [5.186, 3.204, 11.022], [10.311, 8.581, 6.499], [8.949, 4.845, 6.25], [3.718, 6.763, 8.956], [0.416, 5.47, 11.879], [5.941, 6.483, 12.216], [8.453, 4.581, 9.067], [4.441, 0.776, 9.595], [1.906, 10.106, 6.953], [2.13, 1.106, 6.376], [9.445, 1.219, 11.52], [5.07, 1.144, 6.591], [5.334, 5.141, 7.608], [3.187, 9.155, 11.474], [4.753, 8.961, 15.243], [3.726, 3.213, 11.775], [7.658, 5.902, 9.495], [7.746, 10.481, 5.978], [3.649, 1.097, 5.792], [9.071, 6.394, 5.745], [5.155, 4.624, 10.164], [8.278, 1.555, 12.524], [9.815, 1.931, 7.477], [0.899, 1.515, 5.378], [4.148, 9.931, 10.438], [9.45, 4.824, 7.807], [9.256, 0.728, 8.416], [8.181, 7.773, 7.905], [7.981, 8.925, 5.538], [3.84, 6.506, 14.183], [5.489, 1.822, 10.223], [8.751, 1.072, 5.261], [0.461, 9.623, 12.685], [9.272, 9.068, 16.483], [1.237, 3.251, 10.04], [3.893, 3.282, 16.856], [6.956, 9.219, 23.31], [3.122, 9.95, 16.201], [8.706, 6.635, 22.211], [5.204, 1.383, 22.208], [3.271, 4.861, 19.726], [5.204, 6.633, 22.212], [10.078, 0.905, 17.788], [6.95, 10.13, 19.55], [7.06, 6.293, 18.268], [9.562, 0.427, 15.785], [1.742, 6.468, 20.088], [1.703, 0.014, 23.68], [6.777, 8.768, 17.825], [10.459, 5.226, 21.732], [8.342, 6.885, 16.045], [10.455, 9.222, 23.311], [1.704, 6.633, 22.216], [10.451, 10.476, 21.727], [5.18, 1.693, 15.177], [1.754, 1.046, 20.092], [3.453, 10.471, 21.724], [10.455, 3.97, 23.313], [6.956, 2.496, 21.921], [1.702, 2.82, 23.736], [5.158, 6.285, 20.081], [8.599, 7.62, 18.056], [8.747, 6.382, 20.119], [1.573, 9.12, 19.47], [8.706, 8.071, 23.738], [3.406, 6.103, 18.158], [5.204, 0.012, 23.681], [0.035, 0.021, 19.59], [10.456, 7.752, 21.921], [8.7, 1.204, 20.03], [5.287, 6.453, 16.492], [8.703, 0.012, 23.685], [5.249, 7.408, 18.379], [8.706, 1.384, 22.21], [3.455, 9.22, 23.309], [1.846, 7.52, 18.171], [1.704, 8.073, 23.739], [8.84, 2.394, 16.047], [2.412, 8.73, 14.567], [6.957, 10.47, 21.725], [3.454, 7.746, 21.923], [5.145, 1.1, 20.006], [3.616, 8.666, 17.86], [8.844, 9.185, 19.4], [5.183, 2.217, 18.198], [10.454, 2.504, 21.918], [3.436, 10.205, 19.587], [7.761, 0.242, 15.119], [6.956, 7.746, 21.922], [8.702, 5.262, 23.682], [8.529, 2.283, 18.071], [1.697, 6.604, 16.255], [9.037, 3.914, 19.107], [5.205, 2.82, 23.735], [3.451, 5.219, 21.729], [10.472, 5.239, 19.645], [4.888, 3.688, 19.506], [6.952, 5.22, 21.727], [3.454, 2.497, 21.921], [5.203, 5.261, 23.685], [3.453, 3.968, 23.312], [8.706, 2.821, 23.738], [1.702, 1.385, 22.207], [6.893, 1.008, 18.073], [5.205, 8.071, 23.736], [6.955, 3.968, 23.31], [1.704, 5.263, 23.692], [2.007, 10.126, 12.186], [4.153, 8.649, 12.632], [7.338, 8.178, 10.644], [0.168, 10.124, 14.212], [6.213, 3.343, 12.23], [6.808, 3.527, 17.757], [0.42, 7.991, 15.318], [6.324, 4.301, 14.656], [1.561, 4.013, 19.3], [3.442, 5.428, 16.035], [10.436, 6.713, 18.168], [6.96, 4.802, 19.674], [7.02, 5.263, 16.316], [2.237, 2.062, 12.818], [5.198, 9.051, 19.808], [2.647, 1.267, 15.167], [5.04, 4.933, 13.156], [7.058, 8.78, 15.419], [7.09, 2.239, 14.141], [3.294, 3.659, 14.41]]}, "structure_after_r2SCAN": {"cell_angstrom": [10.5, 10.5, 29.0], "elements": "Si O Si Si Si O O O O Si O O Si O O O O O Si O O Si O O Si Si O Si O Si O O O O Si O O Si O Si O O O Si Si O Si Si Si O Si O O O Si O O O O O O O O Si O O O O O Si O O O Hf Hf Hf Hf Hf Hf O Hf O Hf O O O O O Hf Hf O O O O Hf O O O Hf O O O O O Hf O O O O Hf Hf Hf Hf O O O O O O O O Hf O Hf O O O Hf O O O O Hf O O O O Hf O Hf O O Hf O O O O O O O Lu O O Lu O Lu Lu Dy O O Lu Lu Dy O", "tags": "11110110001110111110001100100110001001000111100100111100011001000011011112122121111121212221122221111212121121221211221111211221112211222222122211111111111111111111", "positions_angstrom": [[9.956, 6.86, 11.793], [7.076, 8.57, 13.341], [7.108, 7.538, 12.13], [2.186, 7.055, 9.439], [8.864, 7.868, 6.42], [9.759, 10.14, 11.598], [1.314, 5.725, 9.587], [5.533, 2.681, 6.757], [7.373, 4.471, 6.117], [2.384, 2.802, 8.973], [1.192, 9.363, 16.696], [9.437, 4.207, 10.256], [3.633, 2.642, 15.4], [10.433, 10.126, 8.648], [0.219, 8.003, 12.758], [8.952, 1.339, 9.889], [9.735, 7.351, 10.231], [2.989, 1.508, 9.708], [8.223, 7.418, 9.516], [9.747, 3.645, 5.468], [7.304, 3.575, 8.561], [9.928, 2.061, 5.848], [3.537, 0.877, 17.657], [8.501, 6.625, 12.401], [4.35, 5.27, 8.877], [6.373, 3.944, 7.268], [2.303, 7.923, 10.804], [0.784, 9.171, 7.636], [3.167, 4.187, 8.758], [3.74, 8.247, 14.064], [0.207, 1.991, 12.062], [6.188, 0.344, 5.738], [8.029, 0.079, 7.584], [1.421, 7.861, 8.321], [0.488, 4.635, 10.444], [2.064, 2.247, 7.509], [4.922, 0.519, 8.091], [5.15, 3.186, 11.01], [10.311, 8.581, 6.499], [8.949, 4.845, 6.25], [3.718, 6.763, 8.956], [0.383, 5.491, 11.867], [5.868, 6.562, 12.093], [8.447, 4.587, 9.067], [4.417, 0.758, 9.583], [1.906, 10.106, 6.953], [2.13, 1.106, 6.376], [9.338, 1.252, 11.511], [5.07, 1.144, 6.591], [5.334, 5.141, 7.608], [3.098, 9.185, 11.418], [4.624, 9.127, 15.155], [3.663, 3.212, 11.69], [7.649, 5.908, 9.492], [7.746, 10.481, 5.978], [3.649, 1.097, 5.792], [9.071, 6.394, 5.745], [5.155, 4.61, 10.158], [8.199, 1.632, 12.533], [9.815, 1.931, 7.477], [0.899, 1.515, 5.378], [4.062, 9.882, 10.334], [9.45, 4.824, 7.807], [9.256, 0.728, 8.416], [8.181, 7.773, 7.905], [7.981, 8.925, 5.538], [3.746, 6.64, 14.059], [5.463, 1.782, 10.251], [8.751, 1.072, 5.261], [0.359, 9.662, 12.636], [9.102, 9.248, 16.432], [1.236, 3.25, 10.046], [3.541, 3.498, 16.807], [6.81, 9.415, 23.15], [2.952, 10.065, 16.094], [8.56, 6.83, 22.051], [5.058, 1.579, 22.048], [3.134, 5.013, 19.569], [5.058, 6.828, 22.052], [9.943, 1.1, 17.63], [6.784, 10.33, 19.408], [6.92, 6.46, 18.157], [9.388, 0.554, 15.66], [1.6, 6.654, 19.933], [1.557, 0.21, 23.519], [6.647, 8.931, 17.728], [10.313, 5.422, 21.572], [8.31, 7.039, 15.945], [10.31, 9.417, 23.15], [1.558, 6.829, 22.055], [10.306, 10.671, 21.566], [5.105, 1.98, 15.53], [1.606, 1.24, 19.94], [3.307, 10.666, 21.564], [10.309, 4.165, 23.152], [6.81, 2.692, 21.76], [1.557, 3.015, 23.576], [5.008, 6.448, 19.943], [8.466, 7.79, 18.028], [8.633, 6.616, 19.96], [1.421, 9.314, 19.319], [8.56, 8.266, 23.578], [3.295, 6.281, 18.023], [5.058, 0.207, 23.521], [-0.1, 0.216, 19.434], [10.31, 7.948, 21.76], [8.56, 1.424, 19.87], [5.195, 6.678, 16.345], [8.557, 0.208, 23.525], [5.11, 7.585, 18.258], [8.56, 1.58, 22.05], [3.309, 9.415, 23.149], [1.714, 7.681, 18.048], [1.559, 8.269, 23.579], [8.678, 2.539, 15.874], [2.278, 8.822, 14.481], [6.811, 10.665, 21.565], [3.308, 7.941, 21.763], [5.017, 1.28, 19.816], [3.472, 8.832, 17.735], [8.7, 9.394, 19.299], [5.034, 2.364, 17.942], [10.308, 2.699, 21.758], [3.281, 10.394, 19.442], [7.567, 0.353, 15.038], [6.81, 7.942, 21.761], [8.556, 5.457, 23.522], [8.388, 2.463, 17.922], [1.575, 6.737, 16.142], [8.879, 4.124, 18.934], [5.059, 3.015, 23.575], [3.305, 5.414, 21.569], [10.328, 5.418, 19.491], [4.74, 3.851, 19.292], [6.806, 5.416, 21.567], [3.308, 2.692, 21.761], [5.057, 5.456, 23.524], [3.308, 4.164, 23.152], [8.56, 3.016, 23.578], [1.556, 1.581, 22.047], [6.773, 1.177, 17.912], [5.059, 8.266, 23.575], [6.809, 4.163, 23.15], [1.559, 5.458, 23.531], [1.89, 10.156, 12.08], [4.097, 8.805, 12.59], [7.33, 8.221, 10.597], [0.044, 10.186, 14.148], [6.127, 3.359, 12.247], [6.673, 3.696, 17.586], [0.167, 8.054, 15.281], [6.157, 4.465, 14.585], [1.404, 4.196, 19.188], [3.331, 5.6, 15.919], [10.304, 6.89, 18.007], [6.754, 4.928, 19.521], [6.926, 5.453, 16.192], [2.157, 2.096, 12.732], [5.045, 9.227, 19.675], [2.608, 1.386, 14.983], [4.91, 5.031, 13.033], [6.922, 8.881, 15.368], [6.993, 2.379, 14.153], [3.224, 3.775, 14.29]]}, "notes_on_the_results": {"known_limit": "Where our DFT code holds a lanthanide's 4f shell in the core, it uses pslibrary's PAW files with an added f projector. That projector was set by agreement with VASP, so a repeat in VASP isn't wholly independent. "}, "run_times": ["melt and quench of 2 cells with the learned potential PET-MAD, 64 runs (164 atoms): 2,667 to 5,602 s each on 4 vCPUs (AMD EPYC, Intel Xeon).", "r²SCAN relaxation in our DFT code, 127 runs (164 atoms): 112 to 2,844 s each on 16 vCPUs (AMD EPYC, Intel Xeon).", "HSE06 single point in our DFT code, 4 runs (164 atoms): 563 to 2,771 s each on 16 vCPUs (AMD EPYC, Intel Xeon)."]}